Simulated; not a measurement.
{"formula": "KMnSbSe3", "space_group": "P2_1/m", "property": "electric field gradients and quadrupole couplings", "method": {"name": "r²SCAN+rVV10", "program": "dft", "known_error": "In our tests on 74 crystals, none a known magnet or with a U, 83 quadrupole couplings lay typically 10% from the measured ones, but small ones can be far off, and in four salts with nearly degenerate d orbitals Fe's Mössbauer splittings were mostly 1.6 to 3 times too large."}, "notes": ["The gradients are for atoms at rest. Vzz is the tensor's principal value of largest size. A coupling is the size of eQVzz/h, for the isotope's tabulated quadrupole moment Q (Stone, IAEA, INDC(NDS)-0833, 2021). A site's number counts its element's sites in the structure's order.", "Spin–orbit coupling is left out, which can move the gradients at and beside Sb. In our tests it moved some heavy elements' by next to nothing, and Bi's in Bi₂Se₃ by over half.", "The gradients are those of the magnetic state, whose order, uneven filling of the orbitals or slight distortion can give a site a gradient or an asymmetry that the structure's symmetry forbids. Where it makes a site's atoms differ, the largest is given. An NQR line leaves out the hyperfine field of that order, which would split it.", "The remaining notes are on the crystal's structure and ground state.", "Without a U, the gap in r²SCAN+rVV10 of a compound with moments on an open d shell can be several times too narrow.", "r²SCAN+rVV10 can choose the wrong magnetic order, or give one to a crystal that really has none."], "values": {"sites": {"K": {"Vzz_1e21_V_per_m2": -0.65, "asymmetry": 0.18, "isotope": "39K", "quadrupole_coupling_size_MHz": 0.941, "highest_NQR_line_MHz": 0.473}, "Mn": {"Vzz_1e21_V_per_m2": -0.72, "asymmetry": 0.64, "isotope": "55Mn", "quadrupole_coupling_size_MHz": 5.78, "highest_NQR_line_MHz": 1.62}, "Sb": {"Vzz_1e21_V_per_m2": -13.7, "asymmetry": 0.08, "Vzz_axis": "towards a neighbouring Se", "isotope": "121Sb", "quadrupole_coupling_size_MHz": 180, "highest_NQR_line_MHz": 54.0}, "Se1": {"Vzz_1e21_V_per_m2": -12.6, "asymmetry": 0.39}, "Se2": {"Vzz_1e21_V_per_m2": 18.0, "asymmetry": 0.14}, "Se3": {"Vzz_1e21_V_per_m2": -3.71, "asymmetry": 0.04}}}, "structure": {"cell": {"a": 9.173, "b": 4.139, "c": 9.617, "beta": 103.37}, "sites": [["K", "2e", 0.1795, 0.25, 0.2221], ["Mn", "2e", 0.0845, 0.25, 0.5977], ["Sb", "2e", 0.6585, 0.25, 0.1334], ["Se", "2e", 0.1283, 0.25, 0.8675], ["Se", "2e", 0.5688, 0.25, 0.8554], ["Se", "2e", 0.8076, 0.25, 0.4939]], "relaxed_in": "r²SCAN+rVV10", "starting_structure": "a calculated one from the Alexandria database"}, "ground_state": {"method": "r²SCAN+rVV10", "program": "dft", "energy_above_hull_meV_per_atom": 16, "magnetic_order": "antiferromagnetic"}, "notes_on_the_results": {"notes": ["By Löwdin's projections, Sb's p orbital along the axis of Vzz holds 0.85 electrons, and the two across it 0.79 each on average. These counts move charge from anions to cations, so they compare only between sites with like neighbours, and to about 0.03 electron. In our tests an imbalance of under 0.2 electron followed the gradient poorly."]}, "run_times": {"this_property": ["r²SCAN+rVV10 single point with electric field gradients (24 atoms, 60 k-points, spin-polarised): 77 s on 16 vCPUs (Intel Xeon).", "r²SCAN+rVV10 single point (24 atoms, 60 k-points, spin-polarised): 99 s on 16 vCPUs (Intel Xeon).", "Together these used 47 vCPU-minutes."]}}